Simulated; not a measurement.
{"material": "BaTiO₃/Sr₀.₅Ca₀.₅Sn₀.₂₅Ti₀.₇₅O₃ on BaTiO₃(001)", "family": "junctions of perovskite oxides", "design": {"substrate": "BaTiO3", "face": "001", "first": "BaTiO3", "second": "Sr0.5Ca0.5Sn0.25Ti0.75O3"}, "junction": "BaTiO₃/Sr₀.₅Ca₀.₅Sn₀.₂₅Ti₀.₇₅O₃ on BaTiO₃(001)", "structure": "perovskite", "substrate": "BaTiO₃", "face": "(001)", "method": {"program": "dft", "version": "0.2.0 for most permittivities and relaxations of superlattices", "settings": "PAW at 520 eV. Each layer is relaxed in r²SCAN as a strained bulk crystal. Its band edges are those of a dielectric-dependent hybrid, which is PBE0 with its share of exact exchange set once to the inverse of the layer's electronic permittivity in r²SCAN. r²SCAN adds the shifts from a finer k-mesh and from spin–orbit coupling. The potentials at the atoms of an r²SCAN superlattice line up the two layers, whose middles are held while the interfaces relax, and the barriers are the mean of its two interfaces'."}, "check_against_measurements": {"summary": "The barrier for holes was compared with five measured junctions (Schafranek et al., 2011; Treske et al., 2015; Baniecki et al., 2017; Kim et al., 2019; Hoffmann et al., 2026), which are too few for a verdict. Two of the five are photoemission values that their authors think 0.3 and 0.4 eV too small, and two more junctions were left out since laboratories disagree. Its mean error was 0.58 eV in a value, more than the measured values' mean size of 0.34 eV, and 0.43 eV in a change between two junctions, which beats predicting no change (0.73 eV) only through one of the five. Two barriers calculated as 1.1 eV were measured as 0.16 and 0.30 eV, and one calculated as −0.54 eV as 0.15 eV. HSE06, which hadn't been chosen beforehand, did better on the same five, with 0.37 eV in a value and 0.16 eV in a change. The barrier for electrons did worse than predicting no change, with a mean error of 1.2 eV on six junctions, whose values were derived from valence offsets and gaps, or from tunnelling fits that their authors call underestimates (Kim et al., 2017 and 2019; Cho et al., 2021). Alloys and the gaps are unchecked.", "properties": {"barrier for holes": {"bar": "missed, with too few cases, an error in a change of 0.43 eV, against a bar of 0.35 and 0.73 for predicting no change, and an error in a value of 0.58 eV, against a bar of 0.17", "least_change_taken_as_resolved": "0.75 eV"}}, "failed": {"barrier for electrons": "an error in a change of 0.83 eV, against a bar of 0.13 and 0.27 for predicting no change"}}, "warnings": "An alloy is one small ordered cell, the interfaces are undoped, and the atoms don't vibrate. Whether a layer could be grown, or would relax its strain, separate or take another structure, is untested. Each bulk layer keeps a centre of inversion, so a ferroelectric is calculated unpolarised. The superlattice's free planes can polarise. In five junctions with a titanate, barring their moves in the plane changed the r²SCAN line-up by up to 0.05 eV. Relaxed in the DFT code's r²SCAN, eleven alloys' lattice constants lay from 0.1% below to 0.8% above the interpolated ones, so an alloy's strains can be out by that much. Two B cations in equal amounts are in rock-salt order, whose gap may be far from a random alloy's. The layers share an AO plane at one interface and a BO₂ plane at the other, and the barriers are the mean of the two. Those planes leave no charge even where the cations' valences differ, so any electron gas is left out.", "definitions": "The barrier for electrons is the second layer's conduction edge less the first's, and that for holes is the first's valence edge less the second's. Of the four methods, the last is the result, and the only one that the check against measurements speaks of. The substrate only sets the lattice in the plane. Strain is positive under tension, against a lattice that in an alloy is interpolated linearly between calculated ones.", "barriers_from_the_first_layer_into_the_second_eV": {"r²SCAN": {"electrons": 0.204, "holes": 0.152}, "HSE06": {"electrons": 0.279, "holes": 0.149}, "dielectric-dependent hybrid": {"electrons": 0.361, "holes": 0.325}, "that hybrid with spin–orbit coupling": {"electrons": 0.371, "holes": 0.331}}, "calculated_alignment": "straddling (type I)", "layers": [{"material": "BaTiO₃", "is_an_ordered_model_of_an_alloy": false, "strains_along_the_cell_vectors_in_the_plane_percent": [0.0, 0.0], "principal_strains_in_the_plane_percent": [0.0, 0.0], "strain_along_the_growth_percent": -0.01, "mean_bonds_A": {"Ti–O": 1.997}, "mean_B_O_B_angles_degrees": {"in the plane": 180.0, "across the plane": 180.0}, "electronic_permittivity_r2scan": 6.04, "share_of_exact_exchange": 0.165, "orbitals_of_the_edges_r2scan": {"valence": {"O 2p": 1.0}, "conduction": {"Ti 3d": 1.0}}, "gap_eV": {"r²SCAN": 2.173, "HSE06": 3.222, "dielectric-dependent hybrid": 3.203, "that hybrid with spin–orbit coupling": 3.187}, "structure_before_relaxing_A": {"symbols": ["O", "O", "O", "O", "O", "O", "O", "O", "O", "O", "O", "O", "Ti", "Ti", "Ti", "Ti", "Ba", "Ba", "Ba", "Ba"], "cell": [[5.649, 0.0, 0.0], [0.0, 5.649, 0.0], [0.0, 0.0, 7.988]], "positions": [[1.271025, 1.553475, -0.199722], [4.095525, 1.271025, 0.199722], [1.553475, 4.377975, -0.199722], [4.377975, 4.095525, 0.199722], [0.282418, 0.0, 1.997], [2.542082, 2.8245, 1.997], [1.271025, 1.553475, 4.193722], [4.095525, 1.271025, 3.794278], [1.553475, 4.377975, 4.193722], [4.377975, 4.095525, 3.794278], [-0.282418, 0.0, 5.991], [3.106918, 2.8245, 5.991], [0.0, 0.0, 0.0], [2.8245, 2.8245, 0.0], [0.0, 0.0, 3.994], [2.8245, 2.8245, 3.994], [2.8245, 0.0, 1.997], [0.0, 2.8245, 1.997], [2.8245, 0.0, 5.991], [0.0, 2.8245, 5.991]]}, "structure_after_relaxing_A": {"symbols": ["O", "O", "O", "O", "O", "O", "O", "O", "O", "O", "O", "O", "Ti", "Ti", "Ti", "Ti", "Ba", "Ba", "Ba", "Ba"], "cell": [[5.649, 0.0, 0.0], [0.0, 5.649, 0.0], [0.0, 0.0, 7.987592]], "positions": [[1.412402, 1.412211, 7.987475], [4.236902, 1.412289, 0.000116], [1.412098, 4.236711, 7.987475], [4.236598, 4.236789, 0.000116], [0.000198, -4.3e-05, 1.996898], [2.824302, 2.824457, 1.996898], [1.412402, 1.412211, 3.993912], [4.236902, 1.412289, 3.99368], [1.412098, 4.236711, 3.993912], [4.236598, 4.236789, 3.99368], [5.648802, 4.3e-05, 5.990694], [2.824698, 2.824543, 5.990694], [0.0, 0.0, -0.0], [2.8245, 2.8245, -0.0], [-0.0, 0.0, 3.993796], [2.8245, 2.8245, 3.993796], [2.824537, -9e-06, 1.996898], [-3.7e-05, 2.824491, 1.996898], [2.824463, 9e-06, 5.990694], [3.7e-05, 2.824509, 5.990694]]}}, {"material": "Sr₀.₅Ca₀.₅Sn₀.₂₅Ti₀.₇₅O₃", "is_an_ordered_model_of_an_alloy": true, "strains_along_the_cell_vectors_in_the_plane_percent": [2.5, 2.5], "principal_strains_in_the_plane_percent": [2.5, 2.5], "strain_along_the_growth_percent": -1.41, "mean_bonds_A": {"Sn–O": 2.061, "Ti–O": 1.985}, "mean_B_O_B_angles_degrees": {"in the plane": 161.2, "across the plane": 156.8}, "electronic_permittivity_r2scan": 5.12, "share_of_exact_exchange": 0.195, "orbitals_of_the_edges_r2scan": {"valence": {"O 2p": 0.989, "Ti 3d": 0.006}, "conduction": {"O 2p": 0.016, "Ti 3d": 0.982}}, "gap_eV": {"r²SCAN": 2.529, "HSE06": 3.65, "dielectric-dependent hybrid": 3.889, "that hybrid with spin–orbit coupling": 3.889}, "structure_before_relaxing_A": {"symbols": ["O", "O", "O", "O", "O", "O", "O", "O", "O", "O", "O", "O", "Sn", "Ti", "Ti", "Ti", "Sr", "Ca", "Sr", "Ca"], "cell": [[5.649, 0.0, 0.0], [0.0, 5.649, 0.0], [0.0, 0.0, 7.679195]], "positions": [[1.271025, 1.553475, -0.191973], [4.095525, 1.271025, 0.191973], [1.553475, 4.377975, -0.191973], [4.377975, 4.095525, 0.191973], [0.28246, 0.0, 1.919799], [2.54204, 2.8245, 1.919799], [1.271025, 1.553475, 4.031571], [4.095525, 1.271025, 3.647624], [1.553475, 4.377975, 4.031571], [4.377975, 4.095525, 3.647624], [-0.28246, 0.0, 5.759396], [3.10696, 2.8245, 5.759396], [0.0, 0.0, 0.0], [2.8245, 2.8245, 0.0], [0.0, 0.0, 3.839598], [2.8245, 2.8245, 3.839598], [2.8245, 0.0, 1.919799], [0.0, 2.8245, 1.919799], [2.8245, 0.0, 5.759396], [0.0, 2.8245, 5.759396]]}, "structure_after_relaxing_A": {"symbols": ["O", "O", "O", "O", "O", "O", "O", "O", "O", "O", "O", "O", "Sn", "Ti", "Ti", "Ti", "Sr", "Ca", "Sr", "Ca"], "cell": [[5.649, 0.0, 0.0], [0.0, 5.649, 0.0], [0.010551, 0.015342, 7.684007]], "positions": [[1.253576, 1.659558, 7.344122], [4.026454, 1.274646, -0.196145], [1.633096, 4.389696, 7.880152], [4.405974, 4.004784, 0.339884], [0.055477, 0.434654, 1.973989], [2.655418, 2.517365, 1.93342], [1.300931, 1.53181, 4.142381], [4.156664, 1.339311, 4.031991], [1.502887, 4.325031, 3.652016], [4.358619, 4.132532, 3.541626], [5.604074, -0.419312, 5.710017], [3.004132, 3.146977, 5.750586], [-0.0, 0.0, 0.0], [2.8245, 2.8245, -0.0], [0.005275, 0.007671, 3.842003], [2.829775, 2.832171, 3.842003], [2.927975, -0.00982, 1.956965], [0.176869, 2.852317, 1.978386], [2.731576, 0.025162, 5.727042], [-0.166319, 2.812025, 5.705621]]}}], "superlattice": {"thicknesses_A": {"BaTiO₃": 22.0, "Sr₀.₅Ca₀.₅Sn₀.₂₅Ti₀.₇₅O₃": 25.0}, "atoms_held": [1, 3, 6, 8, 11, 14, 17, 20, 23, 26, 29, 31, 34, 36, 39, 42, 45, 48, 51, 53, 56, 59, 63, 66, 70, 73, 76, 79, 82, 85, 89, 92, 95, 98, 102, 105, 108, 111, 115, 118], "structure_before_relaxing_A": {"symbols": ["O", "O", "O", "O", "O", "O", "O", "O", "O", "O", "O", "O", "O", "O", "O", "O", "O", "O", "O", "O", "O", "O", "O", "O", "O", "O", "O", "O", "O", "O", "O", "O", "O", "Ti", "Ti", "Ti", "Ti", "Ti", "Ti", "Ti", "Ti", "Ti", "Ti", "Ti", "Ba", "Ba", "Ba", "Ba", "Ba", "Ba", "Ba", "Ba", "Ba", "Ba", "Ba", "O", "O", "O", "O", "O", "O", "O", "O", "O", "O", "O", "O", "O", "O", "O", "O", "O", "O", "O", "O", "O", "O", "O", "O", "O", "O", "O", "O", "O", "O", "O", "O", "O", "O", "O", "O", "O", "O", "O", "Sn", "Sn", "Sn", "Ti", "Ti", "Ti", "Ti", "Ti", "Ti", "Ti", "Ti", "Ti", "Ti", "Sr", "Sr", "Sr", "Ca", "Ca", "Ca", "Sr", "Sr", "Sr", "Sr", "Ca", "Ca", "Ca"], "cell": [[5.649, 0.0, 0.0], [0.0, 5.649, 0.0], [0.034291, 0.049861, 46.938901]], "positions": [[1.446693, 1.462072, 46.938784], [1.412402, 1.412211, 7.987475], [1.412402, 1.412211, 15.975067], [4.236902, 1.412289, 7.987708], [4.236902, 1.412289, 15.9753], [1.446389, 4.286572, 46.938784], [1.412098, 4.236711, 7.987475], [1.412098, 4.236711, 15.975067], [4.236598, 4.236789, 7.987708], [4.236598, 4.236789, 15.9753], [5.649198, 5.648957, 1.996898], [5.649198, 5.648957, 9.98449], [5.649198, 5.648957, 17.972082], [2.824302, 2.824457, 1.996898], [2.824302, 2.824457, 9.98449], [2.824302, 2.824457, 17.972082], [1.412402, 1.412211, 3.993912], [1.412402, 1.412211, 11.981504], [1.412402, 1.412211, 19.969096], [4.236902, 1.412289, 3.99368], [4.236902, 1.412289, 11.981272], [4.236902, 1.412289, 19.968864], [1.412098, 4.236711, 3.993912], [1.412098, 4.236711, 11.981504], [1.412098, 4.236711, 19.969096], [4.236598, 4.236789, 3.99368], [4.236598, 4.236789, 11.981272], [4.236598, 4.236789, 19.968864], [5.648802, 5.649043, 5.990694], [5.648802, 5.649043, 13.978286], [2.824698, 2.824543, 5.990694], [2.824698, 2.824543, 13.978286], [2.824698, 2.824543, 21.965878], [-0.0, -0.0, 0.0], [5.649, 5.649, 7.987592], [5.649, 5.649, 15.975184], [2.8245, 2.8245, 7.987592], [2.8245, 2.8245, 15.975184], [5.649, 5.649, 3.993796], [5.649, 5.649, 11.981388], [5.649, 5.649, 19.96898], [2.8245, 2.8245, 3.993796], [2.8245, 2.8245, 11.981388], [2.8245, 2.8245, 19.96898], [2.824537, 5.648991, 1.996898], [2.824537, 5.648991, 9.98449], [2.824537, 5.648991, 17.972082], [5.648963, 2.824491, 1.996898], [5.648963, 2.824491, 9.98449], [5.648963, 2.824491, 17.972082], [2.824463, 5.649009, 5.990694], [2.824463, 5.649009, 13.978286], [5.649037, 2.824509, 5.990694], [5.649037, 2.824509, 13.978286], [5.649037, 2.824509, 21.965878], [1.245663, 1.648052, 23.546995], [1.256214, 1.663394, 31.231002], [1.266765, 1.678736, 38.915009], [4.029092, 1.278481, 23.690735], [4.039643, 1.293823, 31.374742], [4.050194, 1.309165, 39.058749], [4.060745, 1.324507, 46.742756], [1.625183, 4.37819, 24.083025], [1.635734, 4.393532, 31.767032], [1.646285, 4.408874, 39.451039], [4.408612, 4.00862, 24.226764], [4.419163, 4.023962, 31.910771], [4.429714, 4.039304, 39.594778], [4.405974, 4.004784, 0.339884], [0.058115, 0.438489, 25.860869], [0.068666, 0.453831, 33.544876], [0.079217, 0.469173, 41.228883], [2.658056, 2.5212, 25.8203], [2.668607, 2.536543, 33.504307], [2.679158, 2.551884, 41.188314], [1.303569, 1.535646, 28.029261], [1.31412, 1.550988, 35.713268], [1.324671, 1.56633, 43.397275], [4.159302, 1.343146, 27.918871], [4.169853, 1.358488, 35.602878], [4.180404, 1.37383, 43.286885], [1.505525, 4.328866, 27.538896], [1.516076, 4.344209, 35.222903], [1.526627, 4.35955, 42.90691], [4.361257, 4.136368, 27.428506], [4.371808, 4.15171, 35.112513], [4.382359, 4.167052, 42.79652], [5.596161, 5.218182, 21.91289], [5.606712, 5.233524, 29.596897], [5.617263, 5.248866, 37.280904], [5.627814, 5.264207, 44.964911], [3.00677, 3.150813, 29.637466], [3.017321, 3.166154, 37.321473], [3.027872, 3.181496, 45.00548], [5.651638, 5.652835, 23.88688], [5.662189, 5.668178, 31.570887], [5.67274, 5.683519, 39.254894], [2.827138, 2.828336, 23.88688], [2.837689, 2.843677, 31.570887], [2.84824, 2.859019, 39.254894], [2.8245, 2.8245, 0.0], [5.656913, 5.660506, 27.728883], [5.667464, 5.675848, 35.41289], [5.678015, 5.69119, 43.096897], [2.832413, 2.836007, 27.728883], [2.842964, 2.851349, 35.41289], [2.853515, 2.866691, 43.096897], [2.930613, 5.643016, 25.843845], [2.941164, 5.658358, 33.527852], [2.951715, 5.6737, 41.211859], [0.179507, 2.856153, 25.865266], [0.190058, 2.871495, 33.549273], [0.200609, 2.886837, 41.23328], [2.723663, 5.662656, 21.929915], [2.734214, 5.677998, 29.613922], [2.744765, 0.044339, 37.297929], [2.755316, 0.059681, 44.981936], [5.485319, 2.815861, 29.592501], [5.49587, 2.831203, 37.276508], [5.506421, 2.846545, 44.960515]]}, "structure_after_relaxing_A": {"symbols": ["O", "O", "O", "O", "O", "O", "O", "O", "O", "O", "O", "O", "O", "O", "O", "O", "O", "O", "O", "O", "O", "O", "O", "O", "O", "O", "O", "O", "O", "O", "O", "O", "O", "Ti", "Ti", "Ti", "Ti", "Ti", "Ti", "Ti", "Ti", "Ti", "Ti", "Ti", "Ba", "Ba", "Ba", "Ba", "Ba", "Ba", "Ba", "Ba", "Ba", "Ba", "Ba", "O", "O", "O", "O", "O", "O", "O", "O", "O", "O", "O", "O", "O", "O", "O", "O", "O", "O", "O", "O", "O", "O", "O", "O", "O", "O", "O", "O", "O", "O", "O", "O", "O", "O", "O", "O", "O", "O", "O", "Sn", "Sn", "Sn", "Ti", "Ti", "Ti", "Ti", "Ti", "Ti", "Ti", "Ti", "Ti", "Ti", "Sr", "Sr", "Sr", "Ca", "Ca", "Ca", "Sr", "Sr", "Sr", "Sr", "Ca", "Ca", "Ca"], "cell": [[5.649, 0.0, 0.0], [0.0, 5.649, 0.0], [0.034291, 0.049861, 46.938901]], "positions": [[1.399997, 1.415669, 46.773262], [1.412402, 1.412211, 7.987475], [1.430786, 1.463726, 15.966733], [4.236902, 1.412289, 7.987708], [4.227734, 1.462917, 15.968713], [1.429864, 4.236455, 46.934112], [1.412098, 4.236711, 7.987475], [1.394715, 4.293361, 15.976233], [4.236598, 4.236789, 7.987708], [4.2638, 4.295375, 15.978292], [5.65562, 5.695248, 1.971932], [5.649198, 5.648957, 9.98449], [5.65627, 5.672812, 17.975799], [2.809773, 2.790152, 1.994126], [2.824302, 2.824457, 9.98449], [2.824833, 2.815414, 17.946457], [1.430359, 1.466199, 3.999876], [1.412402, 1.412211, 11.981504], [1.411451, 1.355265, 20.007538], [4.217763, 1.466506, 3.992643], [4.236902, 1.412289, 11.981272], [4.237022, 1.354015, 20.001618], [1.390623, 4.296276, 3.973285], [1.412098, 4.236711, 11.981504], [1.447299, 4.213734, 19.934776], [4.2579, 4.296633, 3.966727], [4.236598, 4.236789, 11.981272], [4.221052, 4.194228, 19.923922], [5.646969, 5.658539, 5.988298], [5.648802, 5.649043, 13.978286], [2.825461, 2.843989, 5.995677], [2.824698, 2.824543, 13.978286], [2.829452, 2.928919, 21.924537], [0.024587, 0.08815, -0.029447], [5.649, 5.649, 7.987592], [5.648647, 5.558313, 15.955071], [2.8245, 2.8245, 7.987592], [2.82282, 2.726551, 15.988125], [5.648712, 5.553325, 3.986834], [5.649, 5.649, 11.981388], [5.674062, 5.733481, 19.931931], [2.823561, 2.717127, 3.976626], [2.8245, 2.8245, 11.981388], [2.844794, 2.936106, 19.989291], [2.824183, 5.649576, 1.983911], [2.824537, 5.648991, 9.98449], [2.834335, 5.654969, 17.960511], [5.660618, 2.829646, 1.97893], [5.648963, 2.824491, 9.98449], [5.656222, 2.827458, 17.959799], [2.824465, 5.631898, 5.996653], [2.824463, 5.649009, 13.978286], [5.64874, 2.81015, 5.996587], [5.649037, 2.824509, 13.978286], [5.663738, 2.825297, 21.91705], [1.633481, 1.246409, 23.730267], [1.256214, 1.663394, 31.231002], [1.259124, 1.686481, 38.918945], [4.331742, 1.549621, 23.867861], [4.039643, 1.293823, 31.374742], [4.041294, 1.300458, 39.058189], [4.270571, 1.438846, 46.832273], [1.284128, 4.012976, 24.15048], [1.635734, 4.393532, 31.767032], [1.65735, 4.416645, 39.452772], [4.085987, 4.303509, 24.072648], [4.419163, 4.023962, 31.910771], [4.439576, 4.024384, 39.598027], [4.198613, 4.199532, 0.049778], [0.126376, 0.388151, 25.896378], [0.068666, 0.453831, 33.544876], [0.037993, 0.454739, 41.23226], [2.863765, 2.563427, 25.863383], [2.668607, 2.536543, 33.504307], [2.650972, 2.561945, 41.193191], [1.328746, 1.58949, 28.039524], [1.31412, 1.550988, 35.713268], [1.238172, 1.589728, 43.379752], [4.19839, 1.313466, 27.94448], [4.169853, 1.358488, 35.602878], [4.082918, 1.305699, 43.231294], [1.541575, 4.32621, 27.588319], [1.516076, 4.344209, 35.222903], [1.506247, 4.431955, 42.97178], [4.381498, 4.176592, 27.444606], [4.371808, 4.15171, 35.112513], [4.381553, 4.066194, 42.860172], [5.623873, 5.535941, 21.884099], [5.648174, 5.218395, 29.611935], [5.617263, 5.248866, 37.280904], [5.584578, 5.412539, 45.016009], [3.035029, 3.157526, 29.651352], [3.017321, 3.166154, 37.321473], [2.829899, 3.038375, 44.997922], [5.657071, 5.627279, 23.920164], [5.662189, 5.668178, 31.570887], [5.681619, 5.682858, 39.258931], [2.798562, 2.77187, 23.954203], [2.837689, 2.843677, 31.570887], [2.860927, 2.854946, 39.251846], [2.886154, 2.924631, -0.033007], [5.493051, 5.620456, 27.743836], [5.667464, 5.675848, 35.41289], [5.827797, 5.76017, 43.126902], [2.642072, 2.852939, 27.773944], [2.842964, 2.851349, 35.41289], [3.038303, 2.823712, 43.075849], [2.762952, 5.646714, 25.827794], [2.941164, 5.658358, 33.527852], [3.008135, 5.649455, 41.21898], [-0.221342, 2.759601, 25.850305], [0.190058, 2.871495, 33.549273], [0.274989, 2.89137, 41.239974], [2.878928, 5.679163, 21.852269], [2.683893, 5.67901, 29.628419], [2.744765, 0.044339, 37.297929], [2.904589, 0.056694, 45.052115], [5.422705, 2.807087, 29.621869], [5.49587, 2.831203, 37.276508], [5.91768, 3.033424, 45.043815]]}}, "run_times": ["r²SCAN relaxation of a strained layer in the DFT code, 4 runs (20 atoms): 22 to 195 s each on 16 vCPUs (AMD EPYC, Intel Xeon).", "r²SCAN bands and permittivity of a strained layer in the DFT code, 2 runs (20 atoms): 106 to 190 s each on 16 vCPUs (Intel Xeon).", "r²SCAN, HSE06, dielectric-dependent hybrid and spin–orbit levels of a strained layer in the DFT code, 2 runs (20 atoms): 122 to 245 s each on 16 vCPUs (AMD EPYC, Intel Xeon).", "r²SCAN relaxation of the superlattice (120 atoms): 427 s on 16 vCPUs (Intel Xeon)."]}